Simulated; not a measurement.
{"material": "amorphous SiO₂/largely crystalline HfO₂ with an oxide layer of 50% La and 50% U", "family": "dipole layers between amorphous silica and largely crystalline hafnia", "design": {"dopant": "U", "codopant": "La", "share": 50}, "added_cations_1e14_per_cm2": {"La": 3.63, "U": 3.63}, "method": "Learned potentials made this structure. NEP89 quenched the two films, and PET-MAD relaxed them, and then, with every mass set to 25 u, melted the middle of the stack at 5000 K, held it at 3200 K for 4.5 ps, cooled it to 1400 K in 9 ps and then to 100 K, and relaxed it. r²SCAN at 500 eV (PAW, Γ point, dipole correction) then relaxed it for up to 12 steps, towards 0.12 eV/Å. Atoms tagged 0 stayed where the potentials put them, and those tagged 2 moved as one body. The undoped stacks' and crystalline oxides' values were calculated beforehand in the DFT code, with the same PAW files. A threshold shift is the vacuum step of a blank, which is the same stack with a layer of HfO₂, less this stack's.", "check_against_measurements": "This method missed its check: for six elements, differences between mean shifts were 0.32 V off, where 0.25 was allowed and predicting no change gives 0.44. That supports a large change's direction, and not its size. The other quantities are unchecked. No measured shift was compared for U.", "limits": "There is no silicon channel, gate metal or fixed charge, and the layer was put at the interface by hand. The potentials have no explicit long-range electrostatics. PET-MAD's energies favour large dipoles more than r²SCAN's do, so it probably exaggerates differences between layers. The slab's free faces can set its gap. The melt's height is fixed by an assumed volume for each oxide, which the added thickness mostly repeats.", "note": "This is one small glass. Its step scatters from glass to glass by 0.6 to 1.2 V, depending on the layer, so only the mean of many is a prediction. A state's shares are as the DFT code divides it among the atoms, and another division would give other shares.", "zero_of_the_shifts": "The blank only adds HfO₂ to HfO₂, which should shift nothing, yet its vacuum step lies 0.26 ± 0.05 V from that of the stack with no layer, for an unknown cause. So the zero of these shifts is unsure by about that much, and those from the blank were mostly more negative than the measured ones.", "threshold_shift_of_all_cells_V": {"mean": -0.339, "standard_error": 0.064, "cells": 125, "mean_from_the_stack_with_no_layer": -0.081}, "r2SCAN": {"vacuum_step_hafnia_less_silica_eV": -1.102, "slab_gap_eV": 1.222, "highest_filled_state_shares": {"O": 0.95, "Si": 0.0, "Hf": 0.05, "La": 0.0, "U": 0.0}, "lowest_empty_state_shares": {"O": 0.09, "Si": 0.0, "Hf": 0.0, "La": 0.0, "U": 0.91}, "threshold_shift_V": -0.897, "largest_force_left_eV_per_angstrom": 0.184, "dopants": {"La": {"effective_coordination_number": 5.59, "oxygen_bond_angstrom": 2.471, "share_of_its_oxygens_on_Si": 0.3, "share_of_its_oxygens_on_Hf": 0.5}, "U": {"effective_coordination_number": 4.49, "oxygen_bond_angstrom": 2.015, "share_of_its_oxygens_on_Si": 0.24, "share_of_its_oxygens_on_Hf": 0.52}}, "Si_O_Si_bridges": 43, "oxygens_on_one_Si": 10, "O_O_bonds": 0}, "HSE06_on_that_structure": {"vacuum_step_hafnia_less_silica_eV": -1.162, "slab_gap_eV": 2.617}, "structure_from_the_learned_potentials": {"cell_angstrom": [10.5, 10.5, 30.0], "elements": "O O O O Si O O Si O O O Si O O Si O O Si O O O O O O O O O O Si O Si O Si O O Si O Si O O O O Si O Si O O Si O O Si Si Si O O Si O O O O O Si Si O Si Si O Si Si Si O O O O O O O O O O O Hf Hf O Hf Hf O O O O O O O O O O O O O Hf O Hf O Hf O O O Hf O O O O Hf O O O O O Hf O Hf O Hf Hf Hf Hf Hf Hf Hf Hf O O O Hf Hf O O Hf O O O Hf O Hf O O La La O O O O O O U O U O La U O O O O U O La O O O", "tags": "10111101010011110011001101001001100010001001010101010111000000010100100111211111222121211122212122222212121112221111221211211111212212222222111211111111111111111111111111", "positions_angstrom": [[1.473, 2.062, 9.859], [8.316, 8.392, 5.465], [4.025, 1.041, 10.304], [8.01, 8.879, 9.962], [0.105, 9.893, 11.318], [2.189, 8.31, 14.319], [6.318, 6.711, 5.286], [3.172, 7.631, 13.26], [1.421, 1.264, 5.54], [3.422, 8.89, 16.872], [6.534, 1.057, 5.965], [5.37, 5.598, 5.978], [4.935, 9.072, 10.227], [4.454, 4.918, 9.352], [7.608, 9.972, 11.116], [8.596, 5.946, 12.062], [9.181, 1.003, 5.606], [1.27, 0.757, 8.837], [6.888, 9.37, 12.451], [8.423, 3.324, 12.723], [0.269, 9.429, 5.741], [5.67, 9.144, 5.773], [9.721, 7.443, 16.819], [3.286, 7.348, 9.25], [2.613, 5.385, 7.581], [4.071, 3.845, 11.584], [7.86, 4.992, 8.142], [8.038, 2.604, 7.323], [5.026, 4.947, 10.872], [3.978, 0.631, 5.741], [2.709, 4.539, 6.197], [9.663, 6.355, 9.834], [4.03, 7.809, 10.626], [3.137, 3.019, 6.494], [5.168, 0.045, 8.039], [8.206, 8.943, 8.365], [0.845, 10.048, 9.845], [0.126, 0.5, 6.124], [1.202, 4.577, 5.605], [2.591, 0.856, 7.91], [9.082, 0.136, 11.487], [9.595, 8.329, 7.787], [6.825, 8.054, 6.048], [4.91, 6.562, 11.211], [2.78, 1.459, 6.409], [6.563, 4.525, 11.123], [8.992, 4.563, 5.803], [9.894, 6.716, 11.401], [10.44, 6.802, 5.812], [5.392, 0.032, 17.091], [10.389, 5.257, 6.286], [1.588, 5.185, 13.152], [3.793, 6.082, 8.422], [10.248, 8.319, 11.51], [9.003, 3.944, 10.251], [5.906, 9.296, 13.769], [3.939, 5.173, 5.309], [8.042, 10.459, 7.8], [7.034, 8.044, 7.677], [0.086, 0.824, 7.736], [4.993, 6.322, 7.379], [9.786, 8.22, 6.171], [7.77, 4.099, 6.793], [6.6, 0.505, 10.353], [9.235, 4.966, 9.012], [5.164, 0.08, 9.674], [6.305, 4.276, 6.134], [5.329, 0.082, 6.416], [8.121, 4.425, 11.601], [7.97, 1.132, 6.688], [10.423, 5.112, 7.92], [2.92, 8.198, 11.732], [6.638, 8.683, 15.13], [2.257, 9.631, 19.697], [5.798, 7.027, 24.659], [7.524, 5.581, 19.539], [7.719, 8.48, 19.778], [4.565, 3.584, 21.038], [6.947, 0.396, 20.05], [9.878, 7.052, 21.068], [8.56, 1.776, 22.897], [1.84, 8.772, 24.286], [4.426, 0.024, 23.186], [4.643, 10.452, 21.02], [9.674, 3.526, 23.186], [8.717, 7.077, 18.64], [5.838, 5.27, 22.703], [8.264, 0.376, 14.594], [7.113, 3.463, 17.664], [1.544, 3.024, 17.7], [8.239, 7.022, 24.712], [2.988, 0.023, 24.71], [3.311, 5.274, 22.898], [9.887, 5.289, 18.779], [0.547, 7.025, 24.658], [4.791, 6.506, 16.319], [5.798, 3.523, 24.661], [0.59, 8.772, 22.701], [2.988, 3.523, 24.714], [1.839, 5.273, 24.286], [8.239, 0.023, 24.71], [7.092, 8.772, 24.287], [10.109, 8.789, 18.901], [1.84, 1.771, 24.286], [2.057, 4.161, 20.276], [0.588, 5.274, 22.7], [9.703, 3.788, 20.976], [0.751, 8.683, 20.574], [4.886, 4.993, 18.813], [3.311, 1.775, 22.897], [8.562, 8.773, 22.897], [8.559, 5.274, 22.896], [0.525, 5.355, 20.543], [4.228, 3.453, 16.502], [7.008, 3.242, 20.451], [4.988, 8.698, 18.876], [8.239, 3.525, 24.713], [5.838, 1.765, 22.704], [8.762, 10.355, 19.411], [0.588, 1.764, 22.702], [3.247, 3.739, 18.881], [1.573, 6.973, 19.725], [7.091, 1.772, 24.288], [2.338, 3.878, 15.991], [3.688, 10.314, 18.552], [5.89, 5.154, 20.594], [5.944, 8.849, 20.6], [5.478, 8.395, 16.884], [4.425, 3.524, 23.19], [8.612, 3.654, 19.311], [2.988, 7.023, 24.711], [5.839, 8.771, 22.703], [1.525, 2.118, 15.246], [9.676, 0.024, 23.184], [7.091, 5.273, 24.288], [3.311, 8.773, 22.896], [0.548, 3.525, 24.656], [4.426, 7.025, 23.187], [5.798, 0.024, 24.659], [0.547, 0.024, 24.658], [9.874, 10.288, 21.024], [5.573, 1.791, 20.601], [1.508, 3.637, 12.569], [9.676, 7.024, 23.184], [5.132, 7.007, 21.038], [0.279, 10.268, 15.651], [2.817, 10.423, 14.892], [1.642, 7.336, 17.388], [9.46, 2.3, 16.08], [9.373, 1.746, 18.787], [2.482, 5.247, 17.484], [3.411, 1.622, 13.144], [1.266, 5.027, 14.739], [5.279, 0.198, 14.258], [5.945, 4.968, 16.87], [4.136, 1.82, 19.073], [0.374, 1.416, 16.982], [9.367, 8.155, 14.093], [9.812, 1.832, 13.556], [8.919, 9.047, 15.579], [8.41, 10.096, 17.208], [6.569, 4.286, 15.25], [7.076, 7.136, 17.394], [0.973, 0.346, 12.335], [2.723, 2.184, 11.524], [2.085, 0.527, 17.397], [6.634, 1.507, 15.909], [4.682, 8.221, 13.58], [0.662, 6.044, 12.159], [3.027, 5.999, 13.202]]}, "structure_after_r2SCAN": {"cell_angstrom": [10.5, 10.5, 30.0], "elements": "O O O O Si O O Si O O O Si O O Si O O Si O O O O O O O O O O Si O Si O Si O O Si O Si O O O O Si O Si O O Si O O Si Si Si O O Si O O O O O Si Si O Si Si O Si Si Si O O O O O O O O O O O Hf Hf O Hf Hf O O O O O O O O O O O O O Hf O Hf O Hf O O O Hf O O O O Hf O O O O O Hf O Hf O Hf Hf Hf Hf Hf Hf Hf Hf O O O Hf Hf O O Hf O O O Hf O Hf O O La La O O O O O O U O U O La U O O O O U O La O O O", "tags": "10111101010011110011001101001001100010001001010101010111000000010100100111211111222121211122212122222212121112221111221211211111212212222222111211111111111111111111111111", "positions_angstrom": [[1.435, 2.06, 9.866], [8.316, 8.392, 5.465], [4.007, 1.014, 10.307], [8.02, 8.839, 9.951], [0.118, 9.865, 11.276], [2.15, 8.171, 14.345], [6.318, 6.711, 5.286], [3.126, 7.573, 13.231], [1.421, 1.264, 5.54], [3.267, 8.606, 16.911], [6.534, 1.057, 5.965], [5.37, 5.598, 5.978], [4.91, 9.054, 10.226], [4.447, 4.913, 9.346], [7.616, 9.935, 11.08], [8.525, 5.964, 12.026], [9.181, 1.003, 5.606], [1.27, 0.757, 8.837], [6.897, 9.235, 12.353], [8.407, 3.331, 12.711], [0.269, 9.429, 5.741], [5.67, 9.144, 5.773], [9.625, 7.389, 16.604], [3.263, 7.34, 9.243], [2.613, 5.385, 7.581], [4.008, 3.82, 11.544], [7.86, 4.992, 8.142], [8.038, 2.604, 7.323], [4.999, 4.933, 10.866], [3.978, 0.631, 5.741], [2.709, 4.539, 6.197], [9.693, 6.334, 9.846], [4.001, 7.794, 10.617], [3.137, 3.019, 6.494], [5.168, 0.045, 8.039], [8.206, 8.943, 8.365], [0.86, 10.023, 9.81], [0.126, 0.5, 6.124], [1.202, 4.577, 5.605], [2.591, 0.856, 7.91], [9.091, 0.105, 11.447], [9.595, 8.329, 7.787], [6.825, 8.054, 6.048], [4.872, 6.547, 11.211], [2.78, 1.459, 6.409], [6.519, 4.487, 11.136], [8.992, 4.563, 5.803], [9.861, 6.707, 11.416], [10.44, 6.802, 5.812], [4.924, -0.061, 16.614], [10.389, 5.257, 6.286], [1.568, 5.152, 13.164], [3.793, 6.082, 8.422], [10.275, 8.298, 11.479], [8.973, 3.943, 10.245], [5.881, 9.254, 13.626], [3.939, 5.173, 5.309], [8.042, 10.459, 7.8], [7.034, 8.044, 7.677], [0.086, 0.824, 7.736], [4.993, 6.322, 7.379], [9.786, 8.22, 6.171], [7.77, 4.099, 6.793], [6.597, 0.476, 10.347], [9.235, 4.966, 9.012], [5.157, 0.059, 9.671], [6.305, 4.276, 6.134], [5.329, 0.082, 6.416], [8.086, 4.425, 11.592], [7.97, 1.132, 6.688], [10.423, 5.112, 7.92], [2.879, 8.18, 11.72], [6.59, 8.699, 15.006], [2.228, 9.619, 19.727], [5.767, 6.955, 24.43], [7.52, 5.494, 19.276], [7.737, 8.41, 19.604], [4.536, 3.528, 20.784], [6.923, 0.322, 19.85], [9.81, 6.968, 20.815], [8.53, 1.704, 22.668], [1.81, 8.701, 24.057], [4.396, -0.048, 22.958], [4.627, 10.377, 20.792], [9.644, 3.454, 22.957], [8.709, 7.026, 18.44], [5.808, 5.198, 22.474], [8.176, 0.417, 14.462], [7.172, 3.376, 17.36], [1.776, 2.843, 17.563], [8.209, 6.95, 24.483], [2.957, -0.049, 24.481], [3.281, 5.202, 22.669], [9.874, 5.19, 18.506], [0.516, 6.954, 24.429], [4.764, 6.453, 16.075], [5.767, 3.451, 24.432], [0.559, 8.7, 22.472], [2.958, 3.451, 24.485], [1.809, 5.201, 24.057], [8.208, -0.049, 24.481], [7.062, 8.7, 24.058], [10.065, 8.822, 18.631], [1.81, 1.699, 24.057], [2.023, 4.118, 20.158], [0.558, 5.202, 22.471], [9.663, 3.731, 20.731], [0.672, 8.605, 20.323], [4.964, 4.847, 18.575], [3.28, 1.703, 22.668], [8.532, 8.701, 22.668], [8.529, 5.202, 22.667], [0.471, 5.299, 20.3], [4.511, 3.292, 15.987], [6.99, 3.17, 20.2], [5.088, 8.77, 18.652], [8.208, 3.453, 24.484], [5.808, 1.693, 22.475], [8.733, 10.31, 19.205], [0.557, 1.693, 22.473], [3.275, 3.645, 18.855], [1.445, 6.909, 19.383], [7.06, 1.7, 24.059], [2.577, 3.697, 15.825], [3.604, 10.197, 18.511], [5.922, 5.086, 20.376], [5.975, 8.788, 20.409], [5.35, 8.292, 16.694], [4.395, 3.453, 22.961], [8.599, 3.585, 19.056], [2.958, 6.951, 24.482], [5.808, 8.699, 22.474], [1.667, 1.978, 15.147], [9.646, -0.048, 22.956], [7.06, 5.201, 24.059], [3.28, 8.702, 22.668], [0.517, 3.453, 24.427], [4.396, 6.953, 22.958], [5.768, -0.047, 24.43], [0.516, -0.048, 24.429], [9.823, 10.22, 20.819], [5.577, 1.713, 20.399], [1.478, 3.617, 12.559], [9.646, 6.952, 22.956], [5.141, 6.937, 20.765], [0.173, 10.305, 15.486], [2.944, 10.31, 14.939], [1.582, 7.021, 16.925], [9.635, 2.404, 15.934], [9.405, 1.681, 18.575], [2.69, 5.024, 17.32], [3.382, 1.641, 13.119], [1.382, 4.982, 14.78], [5.27, 0.194, 13.954], [6.013, 4.969, 16.682], [4.162, 1.714, 18.864], [0.428, 1.383, 16.858], [9.355, 8.28, 13.954], [9.803, 1.795, 13.494], [8.828, 9.08, 15.464], [8.145, 10.083, 17.055], [6.781, 4.7, 15.058], [6.99, 7.104, 17.253], [0.996, 0.34, 12.264], [2.693, 2.155, 11.509], [2.016, 0.309, 17.302], [6.446, 1.435, 15.74], [4.613, 8.203, 13.572], [0.568, 6.018, 12.265], [3.011, 5.946, 13.12]]}, "run_times": ["melt and quench of 2 cells with the learned potential PET-MAD, 64 runs (170 atoms): 2,102 to 7,234 s each on 4 vCPUs (AMD EPYC, Intel Xeon).", "r²SCAN relaxation, 128 runs (170 atoms): 391 to 4,549 s each on 16 vCPUs (AMD EPYC, Intel Xeon).", "HSE06 single point, 4 runs (170 atoms): 601 to 2,364 s each on 16 vCPUs (AMD EPYC, Intel Xeon)."]}